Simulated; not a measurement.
{"formula": "Hf5Mn4Ir", "space_group": "P4/mmm", "property": "altermagnetism and spin splitting", "method": {"name": "r²SCAN", "program": "dft", "known_error": "Its classing of a given order agreed with a second analysis for all 137 antiferromagnets in our tests, so it is as sure as the calculated order and structure."}, "notes": ["The values leave out spin–orbit coupling.", "The remaining notes are on the crystal's structure and ground state.", "r²SCAN can give a metal moments that are too large, or that the real one lacks, and can choose the wrong order.", "r²SCAN's large moments on Mn made several metals' volumes over 5% too large in our tests."], "values": {"is_altermagnet": false, "largest_spin_moment_within_a_sphere_μB": 3.02}, "structure": {"cell": {"a": 3.195, "c": 16.252}, "sites": [["Hf", "1a", 0, 0, 0], ["Hf", "2g", 0, 0, 0.2095], ["Hf", "2g", 0, 0, 0.3964], ["Mn", "2h", 0.5, 0.5, 0.1025], ["Mn", "2h", 0.5, 0.5, 0.3028], ["Ir", "1d", 0.5, 0.5, 0.5]], "relaxed_in": "r²SCAN", "starting_structure": "a calculated one from the Alexandria database"}, "ground_state": {"method": "r²SCAN", "program": "dft", "energy_above_hull_meV_per_atom": 120, "magnetic_order": "antiferromagnetic"}, "notes_on_the_results": {"notes": ["In the calculated order, spins are parallel out to 3.19 Å, and opposed in all of the Mn1–Mn1 pairs at 3.33 Å and in none at 4.52 Å. An element's sites are numbered as they come in the structure. The real crystal's pattern can be another.", "It isn't an altermagnet, since an inversion takes one spin's atoms to the other's, which makes the two spins' bands the same at every k-point. None of the orders that were searched is one."]}}